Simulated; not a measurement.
{"formula": "Ba2TeS", "space_group": "R-3m", "property": "electric field gradients and quadrupole couplings", "method": {"name": "r²SCAN+rVV10", "program": "dft", "known_error": "In our tests on 74 crystals, 83 quadrupole couplings of various elements lay typically 10% from the measured ones, and within 25% four times in five, though small ones can be far off."}, "notes": ["The gradients are for atoms at rest. Vzz is the tensor's principal value of largest size. A coupling is the size of eQVzz/h, for the isotope's tabulated quadrupole moment Q (Stone, IAEA, INDC(NDS)-0833, 2021).", "Spin–orbit coupling is left out, which can move the gradients at and beside Te. In our tests it moved some heavy elements' by next to nothing, and Bi's in Bi₂Se₃ by over half.", "The remaining notes are on the crystal's structure and ground state.", "The gap in r²SCAN+rVV10 is typically 20 to 30% too narrow, by our tests.", "With spin–orbit coupling a gap in r²SCAN+rVV10 is usually too narrow, so it needn't be nearer the real one than the gap without."], "structure": {"cell": {"a": 4.724, "c": 23.318}, "sites": [["Ba", "6c", 0, 0, 0.2423], ["Te", "3a", 0, 0, 0], ["S", "3b", 0, 0, 0.5]], "relaxed_in": "r²SCAN+rVV10", "starting_structure": "a calculated one from the Alexandria database"}, "values": {"sites": {"Ba": {"Vzz_1e21_V_per_m2": 0.68, "asymmetry": 0.0, "isotope": "137Ba", "quadrupole_coupling_size_MHz": 3.85, "highest_NQR_line_MHz": 1.93}, "Te": {"Vzz_1e21_V_per_m2": 3.82, "asymmetry": 0.0}, "S": {"Vzz_1e21_V_per_m2": -0.78, "asymmetry": 0.0, "Vzz_axis": "along c", "isotope": "33S", "quadrupole_coupling_size_MHz": 1.31, "highest_NQR_line_MHz": 0.655}}}, "ground_state": {"method": "r²SCAN+rVV10", "program": "dft", "energy_above_hull_meV_per_atom": 31, "magnetic_order": "none"}, "notes_on_the_results": {"notes": ["By Löwdin's projections, S's p orbital along the axis of Vzz holds 1.63 electrons, and the two across it 1.62 each on average. These counts move charge from anions to cations, so they compare only between sites with like neighbours, and to about 0.03 electron. In our tests an imbalance of under 0.2 electron followed the gradient poorly."]}, "run_times": {"this_property": ["r²SCAN+rVV10 single point with electric field gradients (4 atoms, 256 k-points): 8 s on 4 vCPUs (AMD EPYC).", "r²SCAN+rVV10 single point (4 atoms, 256 k-points): 7 s on 4 vCPUs (AMD EPYC).", "Together these used 60 vCPU-seconds."]}}